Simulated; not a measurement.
{"formula": "Fe2Ni6Au", "space_group": "C2/m", "property": "magnetic ground state among collinear orders", "method": {"name": "r²SCAN", "program": "dft", "known_error": "On metals of V to Ni other than oxides and halides in our tests, it told rightly whether a magnet has a net moment or is an antiferromagnet in 82 of 96, made strong magnets' net moments 14% too large on average, and gave moments to 13 of 22 that have no magnetic order. Its competing phases and elements may have used any of our builds. Put on one zero, their energies agreed within 0.13 meV per atom in nine of ten, but about one magnetic run in fifty ended in another state."}, "notes": ["The moments are spins alone, and a site's is that within a sphere whose radius is about 0.4 of its atom's shortest bond.", "A label such as Ni1 counts that element's sites, in the structure's order.", "The values with spin–orbit coupling rest on a further run, with no atom moved and the spins started along c. All the others leave it out.", "Moments that are too large can reverse the polarisation's sign, as they do in iron.", "r²SCAN puts the magnetic metals Cr, Fe and Co too low in energy beside many of their compounds, so one that has been made can seem unstable, most of all where that element is among its competing phases.", "In our tests r²SCAN made most magnetic metals' net moments too large, a few by over half. A weak moment can be several times too large, and even a large one may not be real."], "caution": "Some of these results are doubtful; see the notes after them.", "structure": {"cell": {"a": 7.995, "b": 3.592, "c": 7.65, "beta": 107.65}, "sites": [["Fe", "4i", 0.3196, 0, 0.762], ["Ni", "4i", 0.0037, 0, 0.344], ["Ni", "4i", 0.3358, 0, 0.4496], ["Ni", "4i", 0.3365, 0, 0.126], ["Au", "2a", 0, 0, 0]], "relaxed_in": "r²SCAN", "starting_structure": "a calculated one from the Alexandria database"}, "values": {"magnetic_order": "ferromagnetic", "kind_of_order_is_decided_in_this_method": true, "net_moment_μB_per_formula_unit": 10.23, "magnetisation_T": 1.14, "site_moments_μB": {"Fe": 3.16, "Ni1": 0.76, "Ni2": 0.79, "Ni3": 0.69, "Au": 0.07}, "spin_polarisation_at_fermi_level_percent": -62, "with_spin_orbit": {"sizes_of_spin_moments_μB": {"Fe": 3.16, "Ni": {"from": 0.69, "to": 0.79}}, "net_spin_moment_μB_per_formula_unit": 10.29}, "without_it_on_the_same_k_points": {"sizes_of_spin_moments_μB": {"Fe": 3.16, "Ni": {"from": 0.69, "to": 0.79}}, "net_spin_moment_μB_per_formula_unit": 10.29}, "list_of_orders": [{"order": "parallel spins", "energy_meV_per_magnetic_atom": 0}, {"order": "spins opposed in none of the Fe–Fe pairs at 3.60 Å, all at 3.90 Å, none at 4.22 Å and none at 4.38 Å", "energy_meV_per_magnetic_atom": 33}, {"order": "spins opposed in none of the Fe–Fe pairs at 3.60 Å, none at 3.90 Å, all at 4.22 Å and none at 4.38 Å", "energy_meV_per_magnetic_atom": 49}, {"order": "spins opposed in half of the Fe–Fe pairs at 3.60 Å, none at 3.90 Å, 1/4 at 4.22 Å and 1/4 at 4.38 Å", "energy_meV_per_magnetic_atom": 52}, {"order": "spins opposed in all of the Fe–Fe pairs at 3.60 Å, none at 3.90 Å, half at 4.22 Å and half at 4.38 Å", "energy_meV_per_magnetic_atom": 93}]}, "ground_state": {"method": "r²SCAN", "program": "dft", "energy_above_hull_meV_per_atom": 93}, "notes_on_the_results": {"notes": ["By their coarse meshes of k-points, the list's energies can be several meV off.", "The polarisation is averaged over about 0.1 eV, and is negative since it favours the minority spin.", "This is the lowest state found from 15 collinear starts. The list's distances and energies, per Fe or Ni atom, are from rougher runs with fewer k-points, on the structure relaxed from parallel spins. With the two compared states relaxed and with the full k-points, the best other state lies 33 meV per Fe or Ni atom higher. The list leaves out further states, from +60 up."]}}